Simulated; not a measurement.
{"subject": "Diffusion of one Al adatom on Mo(100)", "series": ["Adatoms on Mo(100), in which the adatom changes", "Al adatoms on metals' bcc (100) faces, in which the substrate's metal changes"], "substrate": "The cell has Mo₉₆ and one adatom, in 12.52 × 12.52 Å at 90°, and is 23.3 Å high. It was cut from the bcc crystal (a = 3.130 Å in PBEsol), and its lowest 32 atoms are held. The clean slab was relaxed in each semilocal method, also from one random shake, which found nothing lower by over 0.02 eV. No other reconstruction was tried, whatever the real face does.", "method": {"PBEsol": "Plane-wave PAW in the DFT code, with a cutoff of 420 eV (the middle of a smooth one), 3 × 3 k-points centred on Γ, Gaussian smearing of 0.15 eV extrapolated to zero, and a dipole correction. Sites and saddles were run without spin, unless a test of each found a lower magnetic state. Each site and saddle is converged to 0.03 eV/Å on DFT's own forces, and each saddle's DFT curvature along its path is negative or nearly zero, unless a doubt says otherwise. Forces had an SCF tolerance of 1e-6 eV an atom, which is looser than the default. Each energy had the default, and the program's search for lower electronic states. In a magnetic slab that search keeps the order of the slab's moments.", "r²SCAN+rVV10": "Converged in the same way at its own lattice constant (+0.4%), with a cutoff of 450 eV. Its points began at PBEsol's, and it had no search of its own for other sites or paths.", "RPBE": "Converged in the same way at its own lattice constant (+1.4%), with a cutoff of 420 eV. Its points began at PBEsol's, and it had no search of its own for other sites or paths.", "search": "The learned potential PET-MAD-S v1.6.0, corrected to this case's 67 PBEsol points, proposed the structures. From 9 unlike places it found 1 site and traced 3 paths between sites, and 4 exchanges with one surface atom, of which DFT followed the lowest if it came within about 0.6 eV of the hops. Every energy here is DFT's, but which sites a saddle joins, and the stability of each point in other directions, rest on that corrected potential.", "left_out": "The energies have no zero-point or thermal part, and no spin–orbit coupling. The cell is neutral, and the surface has no defects but those named."}, "known_errors": ["Against 87 measured barriers on flat faces, mostly of metals, r²SCAN+rVV10's median error is 26% (0.08 eV), more often too high than too low, which misses our mark of 20%. Between cases that share an adatom or a substrate and differ by over 0.1 eV, it has the right order in 169 of 186 pairs, with a mean error of 47% of the mean difference. The measurements have errors too, and those of different laboratories sometimes differ severalfold. On the 67 that all three have, the median errors are 25% in r²SCAN+rVV10, 26% in PBEsol and 19% in RPBE.", "Against 26 measured adsorption energies of metal atoms, nearly all on metals, r²SCAN+rVV10's median error is 26% (0.53 eV; always guessing the measured median gives 15%), and it binds too strongly in 21. That misses our mark of 10%.", "A harder search from other starts, begun on another potential, was made for 24 random cases of this sort. It changed none of 31 barriers by over 0.03 eV, and 2 more had a value in only one of the searches. Rearranged structures are only met by chance, and it met one over 0.1 eV below the usual search's lowest in 1 of those cases. In one its lowest site was 1.6 eV (20%) higher.", "In 15 random cases on flat metals, two more layers with a finer k-mesh and more vacuum changed barriers by a mean of 0.01 eV (2% of their mean size) and at most 0.03 eV, and adsorption energies by a mean of 0.04 eV (1% or less of their mean size) and at most 0.14 eV. In 1 case the larger cell gave no barrier. In one more the two cells' lowest sites were unlike structures, 2.8 eV apart.", "In 11 random cases on flat metals, a wider cell changed barriers by a mean of 0.01 eV (3% of their mean size) and at most 0.07 eV, and adsorption energies by a mean of 0.04 eV (1% of their mean size) and at most 0.11 eV. In one more the two cells' lowest sites were unlike structures, 1.1 eV apart."], "meanings": "An adsorption energy is from the clean slab and the free atom, and is negative where the atom binds. A barrier for hopping is the highest saddle on the lowest route that was found from the adatom's lowest site to a copy of it, less that site's energy. A structure counts as rearranged, and not as a site, if an atom of the slab has left its place, or if the adatom lies over 2 Å below where it would touch the slab from above (by covalent radii). In an exchange the adatom takes a surface atom's place, and that atom becomes the adatom. Its barrier also counts from the lowest site.", "doubts": ["Some of these results are doubtful; see the notes after them."], "energies_eV": {"barrier for hopping, in the easiest direction": {"PBEsol": 1.289, "r²SCAN+rVV10": 1.399, "RPBE": 1.225}, "barrier for exchange with a surface atom": {"PBEsol": 1.462, "r²SCAN+rVV10": 1.591, "RPBE": 1.357}, "adsorption energy": {"PBEsol": -5.109, "r²SCAN+rVV10": -5.015, "RPBE": -4.273}}, "agreement_between_methods": ["The barrier for hopping spans 0.174 eV among these 3 methods, or 13% of their mean size.", "The adsorption energy spans 0.836 eV among these 3 methods, or 17% of their mean size.", "Of the easiest hop and exchange, the easiest hop is lower in PBEsol, r²SCAN+rVV10 and RPBE.", "They agree on the sign of each energy that more than one of them gives."], "rates_per_second": {"about": "At 25, 100, 250 and 400 °C, for crossing one copy of that saddle from the site that its barrier counts from, by transition-state theory with no tunnelling or recrossing. Every method takes PBEsol's prefactors, which treat the adatom alone, on a held slab, as a quantum harmonic oscillator. The prefactors haven't been checked against measurements, and an error of 0.1 eV in a barrier changes a rate 49-fold at 25 °C and 5.6-fold at 400 °C.", "hopping, in the easiest direction": {"prefactor": "6.6e12, 6.6e12, 6.5e12, 6.5e12 (from vibrations of 7.2, 7.2 and 8.2 THz at the site, and 6.4 and 10.2 THz across the saddle)", "PBEsol": "1.1e-9, 2.6e-5, 2.5e0, 1.5e3", "r²SCAN+rVV10": "1.5e-11, 8.4e-7, 2.2e-1, 2.2e2", "RPBE": "1.3e-8, 1.9e-4, 1.0e1, 4.4e3", "fastest_over_slowest": "8.7e2, 2.2e2, 47, 20"}, "exchange with a surface atom": {"prefactor": "6.6e12, 6.6e12, 6.5e12, 6.5e12 (assumed to be that for hopping in the easiest direction, so these rates may be tenfold off or more)", "PBEsol": "1.3e-12, 1.2e-7, 5.4e-2, 7.4e1", "r²SCAN+rVV10": "8.5e-15, 2.1e-9, 3.1e-3, 8.0e0", "RPBE": "7.7e-11, 3.1e-6, 5.5e-1, 4.5e2", "fastest_over_slowest": "9.0e3, 1.4e3, 1.8e2, 56"}}, "routes_in_PBEsol": {"barrier for hopping, in the easiest direction": "Routes of this height span the whole plane. On the corrected potential one of them has 2 moves, of 3.1 and 3.1 Å, and advances by (-3.1, 3.1) Å.", "barrier for exchange with a surface atom": "On the corrected potential the Mo atom that is pushed out ends 4.7 Å from where the adatom was."}, "sites_and_saddles_in_PBEsol": {"lowest site": {"place": "a fourfold hollow", "nearest_neighbours_A": "1 Mo at 2.65, 3 Mo at 2.66, 1 Mo at 2.78", "height_over_the_clean_slab's_outermost_atom_A": 1.37, "most_displaced_atom_of_the_slab": "Mo, by 0.23 Å", "adatom's_Bader_charge_e": 0.49, "adatom's_Hirshfeld_moment_muB": 0.0, "change_in_the_work_function_eV": 0.02, "atoms_around_the_adatom_A": "Al 0.00 0.00 0.00; Mo -1.61 -1.61 -1.36; Mo 1.66 -1.58 -1.35; Mo -1.58 1.66 -1.35; Mo 1.62 1.61 -1.36; Mo 0.03 0.03 -2.78; Mo 0.03 -3.10 -2.79; Mo -3.10 0.03 -2.79"}, "saddle of the hop": {"energy_over_the_lowest_site_eV": 1.289, "place": "a bridge", "nearest_neighbours_A": "2 Mo at 2.50, 2 Mo at 2.90", "height_over_the_clean_slab's_outermost_atom_A": 1.14, "most_displaced_atom_of_the_slab": "Mo, by 0.63 Å", "adatom's_Bader_charge_e": 0.68, "adatom's_Hirshfeld_moment_muB": 0.0, "change_in_the_work_function_eV": 0.05, "adatom's_rough_share_of_the_motion_along_the_path": 0.89, "atoms_around_the_adatom_A": "Al 0.00 0.00 0.00; Mo 0.00 2.30 -0.98; Mo 0.00 -2.30 -0.99; Mo -1.52 0.00 -2.46; Mo 1.52 0.00 -2.46; Mo 2.93 1.51 -1.13; Mo -2.94 -1.51 -1.13; Mo -2.94 1.51 -1.13; Mo 2.94 -1.51 -1.13"}, "saddle of the exchange": {"energy_over_the_lowest_site_eV": 1.462, "nearest_neighbours_A": "1 Mo at 2.59, 1 Mo at 2.68, 2 Mo at 2.77", "height_over_the_clean_slab's_outermost_atom_A": 0.75, "most_displaced_atom_of_the_slab": "Mo, by 1.52 Å, with its neighbours 1 Mo at 2.35, 2 Mo at 2.57 Å", "adatom's_Bader_charge_e": 0.49, "adatom's_Hirshfeld_moment_muB": 0.0, "change_in_the_work_function_eV": 0.07, "adatom's_rough_share_of_the_motion_along_the_path": 0.54, "atoms_around_the_adatom_A": "Al 0.00 0.00 0.00; Mo -0.82 -0.82 -2.32; Mo 1.89 1.89 -0.07; Mo 0.88 -2.53 -0.72; Mo -2.53 0.88 -0.72; Mo -2.14 -2.14 -0.75; Mo -0.70 2.30 -2.08; Mo 2.30 -0.70 -2.08; Mo 0.80 0.79 -3.77; Mo 2.42 2.42 -2.30; Mo 0.69 4.08 -0.69; Mo 4.08 0.69 -0.69"}, "end of the exchange": {"nearest_neighbours_A": "1 Mo at 2.73, 1 Mo at 2.74, 3 Mo at 2.76, 2 Mo at 3.00, 2 Mo at 3.04, 1 Mo at 3.19", "height_over_the_clean_slab's_outermost_atom_A": 0.21, "most_displaced_atom_of_the_slab": "Mo, by 2.69 Å, with its neighbours 1 Mo at 2.37, 2 Mo at 2.48 Å", "place": "in the place of the atom that it pushed out", "adatom's_Bader_charge_e": 0.78, "adatom's_Hirshfeld_moment_muB": 0.0, "change_in_the_work_function_eV": -0.22, "atoms_around_the_adatom_A": "Al 0.00 0.00 0.00; Mo 1.73 1.73 1.22; Mo 1.53 1.53 -1.68; Mo -1.59 -1.59 -1.61; Mo 1.54 -1.62 -1.63; Mo -1.62 1.54 -1.63; Mo 0.09 2.99 -0.15; Mo 3.00 0.09 -0.15; Mo -0.04 -3.03 -0.24; Mo -3.03 -0.04 -0.24; Mo -0.03 -0.02 -3.19"}}, "clean_surface": {"work_function_eV": {"PBEsol": 4.1, "r²SCAN+rVV10": 4.1, "RPBE": 3.81}, "top_layer's_d_band_centre_from_the_Fermi_level_eV": {"PBEsol": {"Mo": -0.02}}, "largest_Hirshfeld_moment_of_an_atom_muB": {"PBEsol": 0.0, "r²SCAN+rVV10": 0.69, "RPBE": 0.0}}, "free_atom": {"moment_muB": {"PBEsol": 1.0, "r²SCAN+rVV10": 1.0, "RPBE": 1.0}}, "notes_on_the_results": {"doubts": ["At the end of the exchange an atom far from the adatom has moved by 0.4 Å, so its energy probably depends on the cell's size.", "The clean slab is magnetic in r²SCAN+rVV10 (up to 0.69 μB on an atom), but not in PBEsol and RPBE. That magnetism may be an error of the functional, which its values then carry."]}, "run_times": ["r²SCAN+rVV10 relaxation of a bulk metal in the DFT code (1 atoms): 9 s on 8 vCPUs (AMD EPYC).", "r²SCAN+rVV10 relaxation of a clean slab (96 atoms): 3,451 s on 16 vCPUs (AMD EPYC).", "PBEsol relaxation of a bulk metal in the DFT code (1 atoms): 7 s on 8 vCPUs (AMD EPYC).", "PBEsol relaxation of a clean slab, 2 runs (96 atoms): 278 to 531 s each on 16 vCPUs (AMD EPYC).", "search for sites and paths on the learned potential PET-MAD-S v1.6.0 (97 atoms): 354 s on 8 vCPUs (AMD EPYC).", "PBEsol single points that steer the search in the DFT code, 5 runs (97 atoms): 47 to 255 s each on 16 vCPUs (AMD EPYC).", "search for sites and paths on the learned potential PET-MAD-S v1.6.0, corrected to the DFT points so far, 9 runs (97 atoms): 152 to 876 s each on 8 vCPUs (AMD EPYC, Intel Xeon).", "PBEsol points that settle a minimum, and its search for lower states, in the DFT code, 3 runs (97 atoms): 420 to 677 s each on 16 vCPUs (AMD EPYC).", "PBEsol points that settle a saddle, and its search for lower states, in the DFT code, 5 runs (97 atoms): 490 to 737 s each on 16 vCPUs (AMD EPYC).", "PBEsol single point of a clean slab, with the search for lower states, in the DFT code (96 atoms): 424 s on 16 vCPUs (AMD EPYC).", "PBEsol states of a free atom in the DFT code (1 atoms): 65 s on 8 vCPUs (AMD EPYC).", "PBEsol single points for the adatom's vibrations in the DFT code, 3 runs (97 atoms): 182 to 204 s each on 16 vCPUs (AMD EPYC).", "r²SCAN+rVV10 single point of a clean slab, with the search for lower states, in the DFT code (96 atoms): 1,305 s on 16 vCPUs (AMD EPYC).", "r²SCAN+rVV10 states of a free atom in the DFT code (1 atoms): 222 s on 8 vCPUs (AMD EPYC).", "r²SCAN+rVV10 points that settle a minimum, and its search for lower states, in the DFT code (97 atoms): 749 s on 32 vCPUs (AMD EPYC).", "r²SCAN+rVV10 points that settle a saddle, and its search for lower states, in the DFT code, 3 runs (97 atoms): 911 to 1,321 s each on 32 vCPUs (AMD EPYC).", "RPBE relaxation of a bulk metal in the DFT code (1 atoms): 7 s on 8 vCPUs (AMD EPYC).", "RPBE relaxation of a clean slab, 2 runs (96 atoms): 254 to 824 s each on 16 vCPUs (AMD EPYC).", "RPBE single point of a clean slab, with the search for lower states, in the DFT code (96 atoms): 613 s on 16 vCPUs (AMD EPYC).", "RPBE states of a free atom in the DFT code (1 atoms): 41 s on 8 vCPUs (AMD EPYC).", "RPBE points that settle a minimum, and its search for lower states, in the DFT code (97 atoms): 969 s on 16 vCPUs (AMD EPYC).", "RPBE points that settle a saddle, and its search for lower states, in the DFT code, 3 runs (97 atoms): 727 to 1,023 s each on 16 vCPUs (AMD EPYC).", "r²SCAN+rVV10 points that settle a saddle, and its search for lower states, in the DFT code (97 atoms): 165 s on one H100.", "RPBE points that settle a saddle, and its search for lower states, in the DFT code (97 atoms): 97 s on one H100."]}